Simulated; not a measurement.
{"formula": "Bi12GeO20", "space_group": "I23", "property": "the elastic constants, and the bulk, shear and Young's moduli", "method": {"name": "small strains, starting from the crystal as relaxed in MS2", "program": "VASP 6.6.1", "run_in": "MS2", "as_run": ["VASP strained the relaxed crystal, in MS2."], "in_general": "The cell is strained slightly along each independent direction, its atoms are relaxed, and the elastic constants are read from the stresses, in the ground state's own method and magnetic order. The moduli are Hill's means for a dense polycrystal at 0 K. They say how a perfect crystal gives at first, and nothing of when it yields or breaks. Our DFT code, VASP or ABINIT gives the forces and stresses, and our own scripts fit the constants to them. Outside our DFT code they also relax the atoms, and they correct VASP's stress for its cutoff."}, "notes": ["VASP strained the relaxed crystal, in MS2."], "values": {"bulk_modulus_in_GPa": 61, "shear_modulus_in_GPa": 34, "Young's_modulus_in_GPa": 86}, "structure": {"cell": {"a": 10.131}, "sites": [["Bi", "24f", 0.0157, 0.1751, 0.6807], ["Ge", "2a", 0, 0, 0], ["O", "8c", 0.1012, 0.1012, 0.1012], ["O", "8c", 0.3044, 0.3044, 0.3044], ["O", "24f", 0.0116, 0.3669, 0.2488]], "relaxed_in": "MS2", "starting_structure": "a measured one from the Crystallography Open Database"}, "notes_on_the_results": {"notes": ["Elastic constants in GPa (atoms relaxed under strains of about 1%): C₁₁ = 125, C₁₂ = 29.1, C₄₄ = 26.6.", "A polycrystal, by Hill's mean: bulk modulus 61.2 GPa, shear modulus 33.8 GPa, Young's modulus 85.7 GPa, Poisson's ratio 0.27."]}, "run_times": {"this_calculation": ["The learned potential PET-OMat, finite-difference Hessian to precondition DFT's relaxation, 3 runs (33 atoms): 9 to 22 s each on 4 vCPUs (AMD EPYC), summing to 52 s.", "VASP, MS2 relaxation in a fixed cell for the elastic constants, 2 runs (33 atoms, 32 k-points): 33 min (6 steps) and 84 min (10 steps) on 32 vCPUs.", "VASP, MS2 relaxation in a fixed cell for the elastic constants (33 atoms, 32 k-points, 2 steps): 15 min on 16 vCPUs (AMD EPYC).", "Together these used 67 vCPU-hours."]}}